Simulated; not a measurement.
{"formula": "PaI4Cl", "space_group": "I4/m", "property": "band gap", "method": {"name": "HSE06, without phonons or spin–orbit coupling, but for the values that name the coupling", "program": "dft", "known_error": "In our three tests on gaps that end in an empty f level, HSE06 without spin–orbit coupling lay 0 to 1.1 eV above the measured optical gap."}, "notes": ["HSE06's band edges were sought on its k-mesh, at points where the ground state's bands lie at or near their edges, and where its own levels pointed to a narrower gap. So a place that symmetry doesn't fix is usually taken from those bands, and is only rough.", "The change that spin–orbit coupling makes to the gap is from HSE06 made self-consistent with it.", "Coordinates of k are in the reciprocal axes of the conventional cell.", "The remaining notes are on the crystal's structure and ground state.", "Few compounds of Pa have been made, so a missing competing phase is likelier than usual."], "structure": {"cell": {"a": 9.681, "c": 5.392}, "sites": [["Pa", "2a", 0, 0, 0], ["I", "8h", 0.0843, 0.2859, 0], ["Cl", "2b", 0, 0, 0.5]], "relaxed_in": "r²SCAN+rVV10", "starting_structure": "a calculated one from the Alexandria database"}, "values": {"band_gap_eV": 2.24, "gap_type": "indirect", "valence_top_at": "near k = (0.65, 0.06, 0)", "conduction_bottom_at": "zone-boundary point k = (0.5, 0, 0.5)", "least_direct_gap_eV": 2.43, "least_direct_gap_at": "zone-boundary point k = (0.5, 0.5, 0.5)", "band_gap_with_spin_orbit_eV": 2.0, "least_direct_gap_with_spin_orbit_eV": 2.08}, "ground_state": {"method": "r²SCAN+rVV10", "program": "dft", "energy_above_hull_meV_per_atom": 32, "band_gap_eV": 1.38, "band_gap_with_spin_orbit_eV": 1.16, "magnetic_order": "none"}, "run_times": {"this_property": ["HSE06 single point with band energies, 2 runs (6 atoms): 29 s (3×3×3 k-mesh, bands at 4 k-points) and 2.2 min (81 k-points, bands at 5 k-points) on 16 vCPUs (Intel Xeon).", "HSE06+SOC single point with band energies (6 atoms, 3×3×3 k-mesh, bands at 4 k-points): 4.0 min on 16 vCPUs (Intel Xeon).", "Together these used 1.8 vCPU-hours."]}}